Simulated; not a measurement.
{"formula": "Sr5Br8Cl2", "space_group": "P4/n", "property": "lattice thermal conductivity", "of": {"temperature_K": 300}, "method": {"name": "the phonons' Boltzmann equation with three-phonon, four-phonon and isotope scattering, and wave-like tunnelling between branches, on forces from r²SCAN+rVV10", "program": "The DFT code, phono3py 4.13 and FourPhonon 1.3, with our own scripts for the force constants", "known_error": "In our test of r²SCAN near 300 K on 44 crystals that are bonded in three dimensions, it lay typically 13% above single crystals' measured values and 50% above polycrystals', and one in ten was off by a factor of 2."}, "notes": ["The crystal is taken as perfectly ordered, and any mixing of its elements on one kind of site, as in a solid solution, would usually lower the conductivity, and greatly if their masses differ widely.", "The conductivity is a mean over directions, for the perfect lattice as it is at 0 K, whether or not that survives to this temperature.", "The force constants were fitted to the forces in 48 randomly displaced supercells, with Born charges found by perturbation theory with r²SCAN.", "The strongest bonds set the cubic forces' share, which says little of a loosely held atom.", "The carriers' medians are weighted by the heat that each mode carries, and that of the free path needn't be the product of the other two. These medians follow whichever modes still carry the heat, so more scattering can raise them.", "Branches are counted from the lowest at each wavevector.", "The phonons' mesh has 175 wavevectors, and a listed mode's share of the heat is that of all its equivalent wavevectors together. The modes nearest Γ also stand for the longer waves that the mesh misses, so their shares, and those of the lowest frequencies, depend on the mesh.", "Tunnelling between branches is in the conductivity, and is left out of the shares of the heat and of the medians.", "An element's sites are numbered in the order in which the structure lists them.", "Wavevectors q are in the reciprocal axes of the conventional cell.", "The remaining notes are on the crystal's structure and ground state.", "The gap of a halide in r²SCAN+rVV10 is typically 25 to 35% too narrow, by our tests."], "structure": {"origin_choice": 2, "cell": {"a": 11.449, "c": 6.93}, "sites": [["Sr", "2c", 0.25, 0.25, 0.1331], ["Sr", "8g", 0.0966, 0.6053, 0.2496], ["Br", "8g", 0.0366, 0.3403, 0.3711], ["Br", "8g", 0.0397, 0.1606, 0.8859], ["Cl", "2a", 0.25, 0.75, 0], ["Cl", "2b", 0.25, 0.75, 0.5]], "relaxed_in": "r²SCAN+rVV10", "starting_structure": "a calculated one from the Materials Project"}, "values": {"conductivity_W_per_m_K": 0.85, "conductivity_by_axis_W_per_m_K": {"a": 0.9, "b": 0.9, "c": 0.76}, "isotopically_pure_conductivity_W_per_m_K": 0.86, "conductivity_in_100_nm_grains_W_per_m_K": 0.75, "conductivity_by_axis_within_one_100_nm_grain_W_per_m_K": {"a": 0.8, "b": 0.8, "c": 0.65}, "frequency_below_which_heat_is_carried_in_100_nm_grains_cm-1": {"50%": 32, "90%": 105}, "percent_of_heat_by_the_lowest_three_branches_in_100_nm_grains": 60, "lattice_thermal_diffusivity_mm2_per_s": 0.64, "isochoric_heat_capacity_MJ_per_m3_K": 1.33, "heat_carriers": {"median_free_path_nm": 14, "median_speed_km_per_s": 1.7, "median_lifetime_ps": 6.7, "percent_of_heat_capacity_that_carries_half_the_heat": 0.77}, "frequency_below_which_heat_is_carried_cm-1": {"50%": 30, "90%": 94}, "percent_of_heat_by_frequency_cm-1": {"0 to 20": 24, "20 to 40": 43, "40 to 60": 12, "60 to 80": 6, "80 to 100": 5, "100 to 120": 3, "120 to 140": 2, "over 140": 5}, "percent_of_heat_by_branch": {"1": 27, "2": 18, "3": 22, "4": 3, "5": 4, "6": 2, "7 to 90": 25}, "modes_that_carry_the_most_heat": [{"branch": 1, "at": "q = (1/5, 0, 1/7)", "equivalent_wavevectors": 8, "frequency_cm-1": 16, "speed_km_per_s": 1.7, "lifetime_ps": 30, "percent_of_heat": 5.3}, {"branch": 3, "at": "q = (1/5, 0, 0)", "equivalent_wavevectors": 4, "frequency_cm-1": 22, "speed_km_per_s": 3.6, "lifetime_ps": 13, "percent_of_heat": 5.3}, {"branch": 3, "at": "q = (1/5, 0, 1/7)", "equivalent_wavevectors": 8, "frequency_cm-1": 30, "speed_km_per_s": 3.1, "lifetime_ps": 7.5, "percent_of_heat": 4.5}, {"branch": 1, "at": "q = (1/5, 0, 0)", "equivalent_wavevectors": 4, "frequency_cm-1": 11, "speed_km_per_s": 1.9, "lifetime_ps": 35, "percent_of_heat": 3.8}, {"branch": 3, "at": "q = (0, 0, 1/7)", "equivalent_wavevectors": 2, "frequency_cm-1": 20, "speed_km_per_s": 2.9, "lifetime_ps": 22, "percent_of_heat": 3.4}, {"branch": 2, "at": "q = (1/5, 0, 1/7)", "equivalent_wavevectors": 8, "frequency_cm-1": 18, "speed_km_per_s": 1.9, "lifetime_ps": 12, "percent_of_heat": 2.7}, {"branch": 2, "at": "q = (1/5, 0, 0)", "equivalent_wavevectors": 4, "frequency_cm-1": 12, "speed_km_per_s": 2.1, "lifetime_ps": 20, "percent_of_heat": 2.7}, {"branch": 1, "at": "q = (1/5, 1/5, 1/7)", "equivalent_wavevectors": 8, "frequency_cm-1": 19, "speed_km_per_s": 1.7, "lifetime_ps": 17, "percent_of_heat": 2.6}], "heat_capacity_weighted_anharmonic_linewidth_percent_of_frequency": 3.5, "cubic_forces_at_classical_thermal_displacements_percent_of_harmonic": 23, "four_phonon_percent_of_heat_carrying_phonons_scattering": 8, "tunnelling_percent_of_conductivity": 33}, "ground_state": {"method": "r²SCAN+rVV10", "program": "dft", "energy_above_hull_meV_per_atom": 0, "magnetic_order": "none"}, "notes_on_the_results": {"notes": ["The conductivity would be 7% higher without four-phonon scattering, and unchanged in the relaxation-time approximation.", "Our own correction for the longest sound waves, which phono3py's mesh samples poorly, gives 11% of the conductivity.", "The grains' walls are taken to scatter every phonon. The conductivity in grains includes 0.28 W/(m K) of tunnelling, which was calculated again with the walls' scattering added to the modes' widths. The values by axis within one grain include tunnelling.", "Tunnelling isn't calculated again for the mean values without four-phonon scattering and with one isotope of each element, but is held at 0.28 W/(m K).", "By the fitted force constants, the lowest optical mode at Γ is 48 cm⁻¹, moving the atoms mostly along c, with 81% of its kinetic energy on Br (50% on Br1 and 30% on Br2) and 18% on Sr (18% on Sr2); and the lowest mode of the waves that double the cell, at X, is 27 cm⁻¹, moving the atoms mostly along c, with 57% of its kinetic energy on Br (29% on Br1 and 29% on Br2) and 37% on Sr (29% on Sr2). Under 40 cm⁻¹ the fit can be off by tens of cm⁻¹, and can hide a weak instability. A mode can be low because its atoms are heavy, so these shares needn't show which atom is held most loosely.", "A separate calculation of its harmonic spectrum, by frozen waves, found no imaginary mode at its own wavevectors."]}, "run_times": {"this_property": ["Drawing of randomly displaced supercells: 2 s on 4 vCPUs (Intel Xeon).", "r²SCAN+rVV10 single point, 52 runs: from 10 s (90 atoms, 1 k-point) to 46 s (150 atoms, 2 k-points) on 16 vCPUs, summing to 18 min.", "r²SCAN DFPT permittivity and Born charges with their ground state (30 atoms, 12 k-points, further k-points of its own for the field's response): 29 s on 16 vCPUs (AMD EPYC).", "phono3py and FourPhonon, phonon Boltzmann transport with three-phonon scattering and randomly sampled four-phonon processes, after a fit of force constants to given forces (30 atoms, 175 three-phonon q-points): 7.3 min on 16 vCPUs (AMD EPYC).", "Together these used 7.0 vCPU-hours."]}}